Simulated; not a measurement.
{"formula": "Sr2AlSbO6", "space_group": "Fm-3m", "property": "Seebeck coefficient against doping and temperature", "of": {"carriers": "holes"}, "method": {"name": "Boltzmann equation at a constant relaxation time, on HSE06's bands with spin–orbit coupling, as our own script fitted them to its levels and r²SCAN's", "program": "The DFT code and BoltzTraP2 26.3.1"}, "notes": ["BoltzTraP2 interpolated the bands from 66 k-points that symmetry leaves distinct, and misses further points near the edges by about 1 meV.", "Each mass is that of one parabolic band with as many holes and the same conductivity or Seebeck coefficient.", "While one sign of carrier conducts, the coefficient depends on how the relaxation time changes with energy, and not on its length. The second set of values has scattering in proportion to the density of states, which in doped crystals missed measurements by more, nearly always falling short, and sometimes had the wrong sign.", "Doping only moves the Fermi level in the static crystal's bands, which is crude at 10²¹ per cm³. Phonon drag and polarons are left out, and whether the crystal can be so doped or so heated isn't calculated.", "The remaining notes are on the crystal's structure and ground state.", "The gap in r²SCAN is typically 20 to 30% too narrow, by our tests."], "caution": "Some of these results are doubtful; see the notes after them.", "values": {"net_doping_per_cm3": [1e+18, 1e+19, 1e+20, 1e+21], "seebeck_coefficient_microvolt_per_K": {"300 K": [699, 501, 306, 134], "600 K": [787, 588, 391, 199], "900 K": [827, 628, 430, 234]}, "seebeck_coefficient_with_scattering_by_density_of_states_microvolt_per_K": {"300 K": [623, 426, 238, 97], "600 K": [740, 542, 346, 169], "900 K": [794, 596, 399, 209]}, "conductivity_over_relaxation_time_1e18_per_ohm_m_s": {"300 K": [0.017, 0.17, 1.7, 17], "600 K": [0.016, 0.16, 1.6, 16], "900 K": [0.016, 0.16, 1.6, 15]}, "fermi_level_below_the_valence_band_top_eV": {"300 K": [-0.14, -0.08, -0.01, 0.07], "600 K": [-0.34, -0.22, -0.1, 0.04], "900 K": [-0.56, -0.38, -0.2, 0.0]}, "conductivity_mass_in_electron_masses": {"300 K": [1.6, 1.6, 1.6, 1.7], "600 K": [1.7, 1.7, 1.7, 1.7], "900 K": [1.8, 1.8, 1.8, 1.8]}, "seebeck_mass_in_electron_masses": {"300 K": [4.9, 4.9, 5.0, 5.2], "600 K": [4.8, 4.8, 4.8, 4.7], "900 K": [4.4, 4.4, 4.4, 4.3]}, "highest_power_factor_over_relaxation_time_1e10_W_per_m_K2_s": {"300 K": 30, "600 K": 64, "900 K": 84}, "doping_at_that_power_factor_per_cm3": {"300 K": 1e+21, "600 K": 1e+21, "900 K": 1e+21}, "seebeck_coefficient_at_that_power_factor_microvolt_per_K": {"300 K": 134, "600 K": 199, "900 K": 234}, "gap_of_these_bands_eV": 4.13}, "structure": {"cell": {"a": 7.771}, "sites": [["Sr", "8c", 0.25, 0.25, 0.25], ["Al", "4a", 0, 0, 0], ["Sb", "4b", 0.5, 0.5, 0.5], ["O", "24e", 0.2464, 0, 0]], "relaxed_in": "r²SCAN", "starting_structure": "a calculated one from the Open Quantum Materials Database"}, "ground_state": {"method": "r²SCAN", "program": "dft", "energy_above_hull_meV_per_atom": 0, "magnetic_order": "none"}, "notes_on_the_results": {"notes": ["The bands are r²SCAN's, corrected by a fit to HSE06's own levels at 39 k-points. Near the edges the fit misses a point that is left out of it by about 1 meV, on average.", "The bands have a gap of 4.13 eV, against a gap of 3.14 eV in r²SCAN with spin–orbit coupling.", "Within 0.3 eV of their top, the valence bands have maxima at Γ (one valley, shared by 2 bands) and at Γ (one valley, 0.02 eV lower).", "The highest power factor is sought among the dopings of 10¹⁷ to 10²¹ per cm³ that give the coefficient the carriers' own sign, and leave the Fermi level within 0.5 eV of the gap. At 300, 600 and 900 K it is still rising at one of those limits."], "on_the_method": {"known_error": "In our only tests with gaps over 1 eV in r²SCAN, on three oxides and TiCoSb, whose gaps reach 2.2 eV, it fell short of all 14 measured coefficients, typically by a third."}}, "run_times": {"this_property": ["r²SCAN+SOC single point with band energies, 3 runs (10 atoms, 5×5×5 k-mesh): from 11 s (bands at 8 k-points) to 16 s (bands at 10 k-points) on 4 vCPUs (AMD EPYC), summing to 39 s.", "r²SCAN+SOC single point with band energies (10 atoms, 5×5×5 k-mesh, bands at 64 k-points): 10 s on 16 vCPUs (AMD EPYC).", "Gaussian-process model of a hybrid's correction to the bands, 3 runs: 1 to 2 s each on 4 vCPUs (AMD EPYC), summing to 4 s.", "HSE06+SOC single point with band energies, 2 runs (10 atoms, 4×4×4 k-mesh, light settings): 51 s (bands at 13 k-points) and 57 s (bands at 18 k-points) on 16 vCPUs (AMD EPYC).", "BoltzTraP2, band interpolation and Boltzmann transport (10 atoms, 7 bands, 66 irreducible k-points): 6 s on 4 vCPUs (AMD EPYC).", "BoltzTraP2, band interpolation and search for valleys (10 atoms, 7 bands, 66 irreducible k-points): 3 s on 4 vCPUs (AMD EPYC).", "Together these used 35 vCPU-minutes."]}}